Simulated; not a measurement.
{"material": "amorphous SiO₂/largely crystalline HfO₂ with an oxide layer of 75% Ta and 25% Ba", "family": "dipole layers between amorphous silica and largely crystalline hafnia", "design": {"dopant": "Ta", "codopant": "Ba", "share": 25}, "added_cations_1e14_per_cm2": {"Ba": 1.81, "Ta": 5.44}, "method": "Learned potentials made this structure. NEP89 quenched the two films, and PET-MAD relaxed them, and then, with every mass set to 25 u, melted the middle of the stack at 5000 K, held it at 3200 K for 4.5 ps, cooled it to 1400 K in 9 ps and then to 100 K, and relaxed it. r²SCAN at 500 eV (PAW, Γ point, dipole correction) then relaxed it for up to 12 steps, towards 0.12 eV/Å. Atoms tagged 0 stayed where the potentials put them, and those tagged 2 moved as one body. The undoped stacks' and crystalline oxides' values were calculated beforehand in the DFT code, with the same PAW files. A threshold shift is the vacuum step of a blank, which is the same stack with a layer of HfO₂, less this stack's.", "check_against_measurements": "This method missed its check: for six elements, differences between mean shifts were 0.32 V off, where 0.25 was allowed and predicting no change gives 0.44. That supports a large change's direction, and not its size. The other quantities are unchecked. No measured shift was compared for Ba.", "limits": "There is no silicon channel, gate metal or fixed charge, and the layer was put at the interface by hand. The potentials have no explicit long-range electrostatics. PET-MAD's energies favour large dipoles more than r²SCAN's do, so it probably exaggerates differences between layers. The slab's free faces can set its gap. The melt's height is fixed by an assumed volume for each oxide, which the added thickness mostly repeats.", "note": "This is one small glass. Its step scatters from glass to glass by 0.6 to 1.2 V, depending on the layer, so only the mean of many is a prediction. A state's shares are as the DFT code divides it among the atoms, and another division would give other shares.", "zero_of_the_shifts": "The blank only adds HfO₂ to HfO₂, which should shift nothing, yet its vacuum step lies 0.26 ± 0.05 V from that of the stack with no layer, for an unknown cause. So the zero of these shifts is unsure by about that much, and those from the blank were mostly more negative than the measured ones.", "threshold_shift_of_all_cells_V": {"mean": -0.51, "standard_error": 0.082, "cells": 127, "mean_from_the_stack_with_no_layer": -0.246}, "r2SCAN": {"vacuum_step_hafnia_less_silica_eV": -1.057, "slab_gap_eV": 3.513, "highest_filled_state_shares": {"O": 0.95, "Si": 0.0, "Hf": 0.04, "Ta": 0.01, "Ba": 0.0}, "lowest_empty_state_shares": {"O": 0.36, "Si": 0.0, "Hf": 0.04, "Ta": 0.59, "Ba": 0.01}, "threshold_shift_V": -0.603, "largest_force_left_eV_per_angstrom": 0.28, "dopants": {"Ba": {"effective_coordination_number": 6.75, "oxygen_bond_angstrom": 2.783, "share_of_its_oxygens_on_Si": 0.44, "share_of_its_oxygens_on_Hf": 0.56}, "Ta": {"effective_coordination_number": 4.92, "oxygen_bond_angstrom": 1.943, "share_of_its_oxygens_on_Si": 0.11, "share_of_its_oxygens_on_Hf": 0.82}}, "Si_O_Si_bridges": 45, "oxygens_on_one_Si": 7, "O_O_bonds": 0}, "structure_from_the_learned_potentials": {"cell_angstrom": [10.5, 10.5, 30.0], "elements": "O O O O O O Si O O O O Si O Si O O O O O O Si Si O O O Si O O Si Si O O Si O O O Si Si O O O Si O Si O Si O O O O O Si Si Si O O Si Si O Si O Si O Si O O O Si O O O Si O Hf Hf O O Hf O Hf Hf O O Hf O O Hf O O O O O Hf Hf Hf O O O O O O Hf O Hf O O O Hf O Hf O Hf Hf Hf O O Hf O O O O O O Hf O O O O O O O O Hf O O O Hf Hf O O Hf Hf O O O O O O O O Ta O Ta O O O Ta O O Ba Ba O Ta O O Ta O O Ta", "tags": "0111001010010010101010111001010000101100101101000110011100100100110111011222112211222222211111112221222212221112211111212111122211211221212221111111111111111111111111111", "positions_angstrom": [[5.513, 0.102, 5.776], [9.613, 0.652, 10.039], [0.065, 6.487, 12.377], [6.18, 7.065, 10.696], [1.048, 9.253, 6.54], [4.401, 6.578, 8.664], [4.288, 3.716, 9.93], [0.268, 1.223, 5.735], [5.716, 1.149, 12.829], [9.171, 1.807, 7.721], [7.974, 6.078, 5.607], [4.297, 1.99, 12.662], [6.774, 4.021, 6.585], [9.333, 6.546, 8.349], [8.167, 0.372, 12.228], [2.059, 8.61, 8.853], [9.743, 8.876, 11.265], [5.366, 3.629, 8.667], [9.376, 6.626, 9.964], [2.837, 3.448, 9.227], [5.139, 7.669, 9.601], [8.251, 4.642, 6.386], [4.067, 5.088, 10.815], [8.171, 7.225, 12.328], [6.177, 6.784, 13.602], [6.03, 10.327, 8.79], [4.247, 4.987, 6.622], [6.356, 0.235, 10.321], [10.263, 1.562, 8.874], [2.489, 8.358, 10.366], [8.074, 7.434, 7.794], [4.642, 2.486, 6.368], [9.298, 1.867, 6.101], [9.106, 3.44, 5.664], [0.231, 0.581, 12.468], [2.879, 0.58, 6.275], [6.576, 0.102, 11.922], [2.636, 5.56, 11.504], [4.71, 0.629, 8.25], [7.489, 8.835, 5.68], [3.144, 0.819, 12.802], [4.408, 0.924, 6.66], [2.072, 6.838, 10.658], [1.806, 0.483, 11.941], [7.22, 0.104, 7.737], [2.757, 3.504, 14.984], [5.75, 8.758, 8.553], [9.016, 5.047, 7.775], [2.831, 7.26, 6.719], [1.847, 1.648, 10.826], [1.91, 9.5, 11.334], [1.318, 0.357, 6.656], [1.547, 7.996, 7.446], [1.596, 3.124, 10.215], [1.377, 3.864, 14.211], [1.589, 4.307, 11.301], [7.268, 7.373, 6.36], [4.265, 6.544, 7.042], [6.186, 9.1, 12.386], [5.257, 3.793, 7.054], [1.049, 0.831, 8.192], [6.546, 7.505, 12.218], [5.643, 7.14, 6.4], [7.098, 10.354, 6.125], [4.5, 2.633, 11.168], [4.092, 8.485, 10.527], [0.276, 7.023, 7.729], [9.572, 10.453, 11.482], [3.279, 4.785, 15.868], [0.183, 3.014, 9.458], [8.124, 0.929, 5.463], [9.568, 7.267, 11.436], [4.567, 4.762, 18.63], [0.529, 1.803, 24.106], [0.53, 7.058, 24.104], [5.782, 2.956, 24.528], [9.301, 1.829, 20.57], [8.085, 6.899, 14.611], [9.283, 8.207, 24.529], [9.28, 9.643, 23.001], [3.954, 5.73, 20.215], [7.417, 1.956, 18.857], [2.274, 8.205, 24.531], [7.529, 7.059, 24.109], [7.529, 0.553, 22.52], [4.029, 0.553, 22.518], [2.28, 4.392, 23.008], [5.78, 8.207, 24.537], [9.28, 5.765, 24.478], [5.719, 4.563, 20.902], [7.514, 8.748, 15.059], [8.985, 7.006, 19.872], [0.686, 0.958, 20.492], [9.646, 8.725, 19.157], [7.513, 0.612, 20.39], [2.376, 1.969, 20.715], [7.533, 3.28, 22.713], [4.029, 5.805, 22.523], [0.532, 5.796, 22.525], [6.123, 6.962, 19.789], [0.531, 3.27, 22.715], [4.029, 7.056, 24.109], [5.776, 0.515, 24.475], [2.278, 9.64, 22.999], [5.811, 9.212, 17.121], [0.529, 8.52, 22.706], [2.282, 5.763, 24.479], [5.781, 4.396, 23.003], [0.69, 10.218, 18.85], [5.734, 3.256, 19.251], [2.235, 4.858, 20.947], [5.779, 9.644, 23.005], [9.283, 4.394, 23.007], [7.537, 5.772, 20.402], [5.82, 9.808, 20.795], [9.358, 4.531, 20.84], [0.924, 5.912, 14.115], [4.161, 2.062, 18.865], [2.277, 2.952, 24.536], [8.01, 6.327, 16.533], [4.03, 3.278, 22.718], [2.377, 2.293, 16.054], [0.839, 7.787, 20.038], [2.336, 8.762, 18.935], [2.688, 5.959, 13.038], [9.278, 0.513, 24.473], [4.03, 8.527, 22.72], [0.529, 0.546, 22.521], [0.09, 0.551, 16.059], [10.12, 5.009, 18.511], [7.528, 5.806, 22.525], [9.3, 9.836, 20.829], [5.476, 8.686, 19.085], [9.28, 2.955, 24.533], [5.778, 5.765, 24.477], [7.481, 4.456, 18.906], [7.53, 1.809, 24.102], [0.546, 5.807, 20.237], [7.529, 8.527, 22.718], [2.278, 0.51, 24.471], [4.028, 1.805, 24.104], [9.123, 3.17, 19.059], [2.295, 9.973, 20.851], [10.03, 7.658, 14.78], [3.942, 2.99, 13.896], [0.754, 5.444, 16.233], [5.718, 1.821, 20.792], [1.095, 7.811, 17.475], [7.618, 0.881, 15.985], [9.048, 3.31, 16.851], [9.45, 5.103, 16.699], [2.119, 5.808, 18.757], [7.591, 9.731, 16.672], [3.741, 7.591, 17.414], [0.524, 2.193, 18.585], [2.074, 7.294, 15.265], [3.946, 0.94, 20.398], [7.614, 9.6, 18.862], [3.953, 10.08, 18.994], [9.25, 2.184, 14.498], [4.179, 8.92, 14.977], [3.742, 7.701, 19.97], [1.39, 1.126, 17.183], [2.325, 9.994, 16.968], [9.291, 5.114, 14.625], [0.695, 8.861, 15.766], [9.387, 9.031, 17.092], [1.584, 9.614, 14.399], [2.534, 6.23, 16.974]]}, "structure_after_r2SCAN": {"cell_angstrom": [10.5, 10.5, 30.0], "elements": "O O O O O O Si O O O O Si O Si O O O O O O Si Si O O O Si O O Si Si O O Si O O O Si Si O O O Si O Si O Si O O O O O Si Si Si O O Si Si O Si O Si O Si O O O Si O O O Si O Hf Hf O O Hf O Hf Hf O O Hf O O Hf O O O O O Hf Hf Hf O O O O O O Hf O Hf O O O Hf O Hf O Hf Hf Hf O O Hf O O O O O O Hf O O O O O O O O Hf O O O Hf Hf O O Hf Hf O O O O O O O O Ta O Ta O O O Ta O O Ba Ba O Ta O O Ta O O Ta", "tags": "0111001010010010101010111001010000101100101101000110011100100100110111011222112211222222211111112221222212221112211111212111122211211221212221111111111111111111111111111", "positions_angstrom": [[5.513, 0.102, 5.776], [9.565, 0.629, 9.976], [0.122, 6.483, 12.258], [6.191, 7.056, 10.7], [1.048, 9.253, 6.54], [4.401, 6.578, 8.664], [4.302, 3.683, 9.901], [0.268, 1.223, 5.735], [5.853, 1.202, 12.795], [9.171, 1.807, 7.721], [7.974, 6.078, 5.607], [4.408, 1.982, 12.556], [6.774, 4.021, 6.585], [9.333, 6.546, 8.349], [8.207, 0.311, 12.179], [2.059, 8.61, 8.853], [9.823, 8.878, 11.155], [5.366, 3.629, 8.667], [9.357, 6.584, 9.944], [2.837, 3.448, 9.227], [5.144, 7.667, 9.603], [8.251, 4.642, 6.386], [4.137, 5.054, 10.781], [8.234, 7.268, 12.251], [6.324, 6.891, 13.648], [6.03, 10.327, 8.79], [4.247, 4.987, 6.622], [6.378, 0.25, 10.297], [10.263, 1.562, 8.874], [2.504, 8.377, 10.367], [8.074, 7.434, 7.794], [4.642, 2.486, 6.368], [9.298, 1.867, 6.101], [9.106, 3.44, 5.664], [0.165, 0.626, 12.435], [2.879, 0.58, 6.275], [6.635, 0.114, 11.882], [2.702, 5.558, 11.406], [4.71, 0.629, 8.25], [7.489, 8.835, 5.68], [3.378, 0.749, 12.847], [4.408, 0.924, 6.66], [2.123, 6.825, 10.567], [1.843, 0.327, 12.301], [7.22, 0.104, 7.737], [2.978, 3.671, 14.766], [5.75, 8.758, 8.553], [9.016, 5.047, 7.775], [2.831, 7.26, 6.719], [1.927, 1.656, 11.15], [1.934, 9.506, 11.331], [1.318, 0.357, 6.656], [1.547, 7.996, 7.446], [1.674, 3.019, 10.326], [1.51, 3.968, 14.145], [1.649, 4.314, 11.302], [7.268, 7.373, 6.36], [4.265, 6.544, 7.042], [6.203, 9.116, 12.341], [5.257, 3.793, 7.054], [1.049, 0.831, 8.192], [6.609, 7.53, 12.197], [5.643, 7.14, 6.4], [7.098, 10.354, 6.125], [4.607, 2.561, 11.051], [4.11, 8.488, 10.528], [0.276, 7.023, 7.729], [9.607, 10.451, 11.422], [3.491, 5.012, 15.567], [0.254, 2.937, 9.55], [8.124, 0.929, 5.463], [9.618, 7.294, 11.36], [5.127, 4.832, 18.349], [1.105, 1.877, 23.797], [1.106, 7.132, 23.795], [6.358, 3.03, 24.218], [9.858, 1.921, 20.356], [8.307, 7.053, 14.521], [9.859, 8.282, 24.22], [9.856, 9.717, 22.691], [4.56, 5.827, 19.909], [8.019, 2.072, 18.601], [2.851, 8.28, 24.221], [8.105, 7.134, 23.8], [8.105, 0.628, 22.21], [4.605, 0.628, 22.208], [2.856, 4.466, 22.698], [6.356, 8.281, 24.227], [9.856, 5.84, 24.168], [6.33, 4.629, 20.583], [7.879, 8.976, 14.792], [9.491, 7.126, 19.458], [1.246, 1.049, 20.213], [10.208, 8.824, 18.77], [8.101, 0.708, 20.104], [2.953, 2.056, 20.421], [8.109, 3.354, 22.403], [4.606, 5.879, 22.213], [1.109, 5.871, 22.215], [6.622, 7.04, 19.554], [1.107, 3.345, 22.406], [4.605, 7.13, 23.799], [6.353, 0.59, 24.165], [2.855, 9.715, 22.69], [6.276, 9.281, 16.895], [1.106, 8.595, 22.397], [2.858, 5.838, 24.169], [6.357, 4.47, 22.694], [1.252, 10.37, 18.53], [6.316, 3.334, 18.93], [2.816, 4.961, 20.62], [6.355, 9.718, 22.696], [9.859, 4.468, 22.697], [8.098, 5.884, 20.098], [6.365, 9.907, 20.496], [9.894, 4.644, 20.558], [1.08, 6.043, 13.946], [4.769, 2.133, 18.546], [2.854, 3.027, 24.226], [8.323, 6.606, 16.459], [4.606, 3.353, 22.409], [2.828, 2.483, 15.888], [1.363, 7.91, 19.768], [2.84, 8.859, 18.63], [2.819, 6.026, 12.921], [9.855, 0.587, 24.164], [4.607, 8.602, 22.41], [1.105, 0.621, 22.212], [0.448, 0.92, 15.771], [10.697, 5.067, 18.288], [8.105, 5.88, 22.216], [9.883, 9.914, 20.487], [5.996, 8.782, 18.852], [9.856, 3.029, 24.223], [6.354, 5.839, 24.168], [8.088, 4.628, 18.524], [8.106, 1.884, 23.793], [1.123, 5.928, 19.961], [8.105, 8.602, 22.409], [2.854, 0.585, 24.162], [4.605, 1.88, 23.794], [9.715, 3.259, 18.841], [2.854, 10.06, 20.537], [10.287, 7.827, 14.525], [4.083, 3.141, 13.649], [0.953, 5.769, 16.035], [6.285, 1.909, 20.487], [1.38, 8.025, 17.244], [7.865, 1.086, 15.764], [9.498, 3.439, 16.638], [9.696, 5.268, 16.635], [2.632, 6.002, 18.453], [7.998, 9.937, 16.412], [4.031, 7.788, 17.036], [1.039, 2.326, 18.372], [2.307, 7.6, 14.953], [4.508, 1.029, 20.083], [8.163, 9.734, 18.546], [4.457, 10.174, 18.653], [9.464, 2.472, 14.225], [4.617, 9.18, 14.815], [4.28, 7.798, 19.622], [1.792, 1.269, 16.893], [2.642, 10.103, 16.47], [9.461, 5.278, 14.564], [1.006, 9.052, 15.405], [9.873, 9.319, 16.691], [1.632, 9.944, 13.878], [2.784, 6.452, 16.657]]}, "run_times": ["melt and quench of 2 cells with the learned potential PET-MAD, 64 runs (169 atoms): 2,035 to 5,130 s each on 4 vCPUs (AMD EPYC, Intel Xeon).", "r²SCAN relaxation, 128 runs (169 atoms): 124 to 1,449 s each on 16 vCPUs (AMD EPYC, Intel Xeon).", "HSE06 single point, 4 runs (169 atoms): 440 to 736 s each on 16 vCPUs (AMD EPYC, Intel Xeon)."]}